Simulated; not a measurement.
{"formula": "MgCdTe2", "space_group": "Pmc2_1", "property": "point defect", "of": {"defect": "In on Cd's site"}, "method": {"name": "r²SCAN+rVV10 supercell at one k-point, searched from several starting structures in PBEsol, corrected for its size, and set against HSE06's band edges", "program": "VASP 6.6.1, with our DFT code for the band edges and the permittivity, and pydefect 0.10.1 for the correction", "known_error": "Twenty donors' levels were 0.15 eV from measured ones on average, but the seven deeper than 0.1 eV were 0.4 off and the worst 1.4; formation energies were 0.5 eV off for Schottky and Frenkel pairs, nearly all in halides, and a like calculation of neutral oxygen vacancies was 0.8 eV off."}, "notes": ["Charges from +1 to −1 were calculated, in a supercell of 48 atoms whose images lie 10.9 Å apart. There, at one mean-value k-point, away from Γ, VASP relaxed ten defect structures with PBEsol, and then, with r²SCAN+rVV10, the best at each charge that the defect held. A relaxation stops, often at its first step in the second functional, once it is predicted to gain under 4 meV more in the first or 8 meV in the second, and that gain is counted. One that runs out of steps may have up to 50 meV left. The size correction (after Kumagai and Oba) uses a static permittivity of 8.3 to 8.8 by axis.", "The remaining notes are on the crystal's structure and ground state.", "The gap in r²SCAN+rVV10 is typically 20 to 30% too narrow, by our tests.", "With spin–orbit coupling a gap in r²SCAN+rVV10 is usually too narrow, so it needn't be nearer the real one than the gap without."], "caution": "Some of these results are doubtful; see the notes after them.", "structure": {"cell": {"a": 4.588, "b": 7.908, "c": 7.498}, "sites": [["Mg", "2a", 0, 0.1665, 0], ["Cd", "2b", 0.5, 0.3332, 0.4986], ["Te", "2a", 0, 0.1639, 0.6283], ["Te", "2b", 0.5, 0.3293, 0.1211]], "relaxed_in": "r²SCAN+rVV10", "starting_structure": "a calculated one from the Alexandria database"}, "values": {"host_band_gap_eV": 2.42, "stable_charges": null, "transition_levels": [{"charges": "+1/0", "above_valence_band_eV": null, "below_conduction_band_eV": null}, {"charges": "0/-1", "above_valence_band_eV": null, "below_conduction_band_eV": null}], "formation_energy_with_fermi_level_at_valence_band_top_eV": {"+1": -1.01, "0": null, "-1": 2.83}, "formation_energy_with_fermi_level_in_mid_gap_eV": null, "growth_for_these_energies": {"favours_the_defect": "most", "chemical_potentials_from_elements_at_0_K_eV": {"In": -0.01, "Cd": -0.16}, "in_equilibrium_with": ["solid MgTe from the Materials Project", "solid InTe (structure by analogy)"]}, "unpaired_electrons": {"+1": 0, "0": 1, "-1": 0}}, "ground_state": {"method": "r²SCAN+rVV10", "program": "our DFT code", "energy_above_hull_meV_per_atom": 4, "magnetic_order": "none"}, "notes_on_the_results": {"notes": ["Aligned by the mean electrostatic potential, HSE06's valence-band top lies 0.25 eV below r²SCAN+rVV10's, and its conduction-band bottom 0.11 eV above r²SCAN+rVV10's, whose gap is 2.06 eV with the supercell's settings. These values leave out spin–orbit coupling, which narrows the ground state's gap by 0.25 eV. Unless it is said below, a deep level stays put while those edges move, so its depth changes by that edge's shift.", "The charges' crossing (+1/−1) lies 1.92 eV above the valence-band top.", "At a charge of +1, it has 4 Te at 2.80 Å, where Cd had 4 Te at 2.83 Å. At a charge of −1, it has 6 Te at 2.96 to 3.61 Å and 2 Mg at 3.19 Å, where Cd had 4 Te at 2.83 Å (of which 1 Te is now 4.73 Å away), and lies 2.2 Å off the site. At a charge of 0 the defect has the localised electron. 37% of its orbital is on one In, with 50% in all on four Te nearby. The In's 4 bonds to Te, of 2.80 Å, lengthen by 0.17 Å.", "These energies put the crystal 4 meV per atom above its competing phases of other formulas, which is within the functional's error, so it is taken as level with them, which narrows the chemical potentials' range or fixes them.", "The following capture's numbers are only for information, and aren't settled, since the energy of one of its two charges isn't. At a charge of 0 the defect can capture a hole from the valence-band top, which frees 1.69 eV. The atoms then move, by 4.6 amu^½ Å in mass-weighted distance, and give 0.42 eV to phonons, so the emission peaks at 1.27 eV. Of that relaxation, 0.07 eV is the correction for the cell's size, mostly for the ions' polarisation beyond it. The motion and its forces are only those within the cell. By the forces that set off that motion, the phonons' mean energy is 17 meV, and so the Huang–Rhys factor is 25. That makes the band 0.20 eV wide at half its height in the cold, and 0.35 eV at 300 K. The two states' parabolas cross 0.95 eV up, which is the classical barrier to capture without light. Any error in HSE06's gap passes into these energies.", "At a charge of 0 the electron is loosely trapped. In our tests such ones came out up to 1.1 eV deeper than in HSE06, so that charge's energy and levels aren't settled. That charge may be the lowest in mid-gap, so the energy there isn't settled.", "These numbers aren't settled, and are only for information. The charges that came out stable are +1, 0 and −1. With the Fermi level at the valence-band top, the formation energy came out at 0.69 eV at a charge of 0. A localised carrier's energy is from an orbital of the distorted cell without it, and moves with its band edge from r²SCAN to HSE06. Counted from the valence-band top, the runs put the level (+1/0) at 1.69 eV and the level (0/−1) at 2.14 eV. In mid-gap the formation energy came out at 0.20 eV.", "With the Fermi level less than 1.01 eV above the valence-band top its energy is below zero, so it would form until it had pushed the Fermi level back.", "At a charge of −1 it has moved so far that it is really an interstitial beside a vacancy. Only the nearest neighbours are listed, so longer bonds may be left out. HSE06 often makes so wide a gap too narrow, by a few tenths of an eV or, in the widest, by over 2 eV, so levels may lie further from one edge or both than is given, and one just inside the true gap may be missed. The edges' error also passes into the formation energies of charged states, and of those with a shallow or localised carrier.", "Another form of this crystal is 1 meV per atom lower, so this one may be unstable to a distortion that this supercell can't hold."]}, "run_times": {"this_property": ["Our DFT code, r²SCAN single point, 2 runs (8 atoms): 8 s (45 k-points) and 16 s (144 k-points) on 4 vCPUs (AMD EPYC).", "Our DFT code, r²SCAN single point with band energies, 3 runs (8 atoms): from 9 s (45 k-points, bands at 4 k-points) to 16 s (45 k-points, bands at 48 k-points) on 4 vCPUs (AMD EPYC), summing to 37 s.", "Our DFT code, HSE06 single point with band energies (8 atoms, 45 k-points, bands at 2 k-points): 67 s on 16 vCPUs (AMD EPYC).", "Our DFT code, r²SCAN DFPT Γ-point phonons, permittivity and Born charges with their ground state (8 atoms, 54 k-points, 128-point k-mesh for the density and further k-points of its own for the field's response): 78 s on 16 vCPUs (AMD EPYC).", "pydefect, finite-size charge corrections, 15 runs: 2 to 3 s each on 4 vCPUs (Intel Xeon), summing to 32 s.", "Its runs, timed or not, include those on the perfect crystal, and any on an element, but not those behind its hull of competing phases."]}}